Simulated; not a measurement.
{"formula": "FeO", "space_group": "P2_1/m", "property": "the elastic constants, and the bulk, shear and Young's moduli", "method": {"name": "small strains, starting from the crystal as relaxed in rVV10", "program": "VASP 6.6.1", "run_in": "rVV10", "as_run": ["VASP strained the relaxed crystal, in rVV10."], "in_general": "The cell is strained slightly along each independent direction, its atoms are relaxed, and the elastic constants are read from the stresses, in the ground state's own method and magnetic order. The moduli are Hill's means for a dense polycrystal at 0 K. They say how a perfect crystal gives at first, and nothing of when it yields or breaks. Our DFT code, VASP or ABINIT gives the forces and stresses, and our own scripts fit the constants to them. Outside our DFT code they also relax the atoms, and they correct VASP's stress for its cutoff.", "caveats": ["The ground state's runs didn't search the filling of the open d or f shell, so a state of lower energy, perhaps with a gap, may have been missed.", "Real wüstite lacks some of its Fe. This is ideal FeO, starting from the slightly rhombohedral cell that was measured at 10 K."]}, "notes": ["VASP strained the relaxed crystal, in rVV10."], "structure": {"cell": {"a": 3.046, "b": 2.952, "c": 4.423, "beta": 96.75}, "sites": [["Fe", "2e", 0.1972, 0.25, 0.2162], ["O", "2e", 0.2869, 0.25, 0.7255]], "relaxed_in": "rVV10", "starting_structure": "a measured one from the Crystallography Open Database"}, "values": {"bulk_modulus_in_GPa": null, "shear_modulus_in_GPa": null, "Young's_modulus_in_GPa": null}, "notes_on_the_results": {"notes": ["Stiffness: no result. A strained cell's calculation didn't finish."]}, "run_times": {"this_calculation": ["The learned potential PET-OMat, finite-difference Hessian to precondition DFT's relaxation, 5 runs (8 atoms): 9 to 14 s each on 4 vCPUs (AMD EPYC), summing to 62 s.", "VASP, rVV10 relaxation in a fixed cell for the elastic constants, 4 runs (8 atoms, 4,048 k-points, spin-polarised, 3 steps): 1.9 to 2.6 h each on 16 vCPUs, summing to 8.6 h.", "VASP, rVV10 relaxation in a fixed cell for the elastic constants, unfinished (8 atoms, 4,048 k-points, spin-polarised): 8.3 h on 16 vCPUs (AMD EPYC).", "Together these used 271 vCPU-hours."]}}